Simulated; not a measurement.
{"step": "HCN* → CN* + H*", "face": "γ-TiAl(110)", "about": "Part of a network of reactions for the thermal atomic layer deposition of TiAl on itself. The slab was cut from the crystal at rev-vdW-DF2's lattice (a = 2.808, c = 4.064 Å), and is 8.4 Å thick, with its lowest 57% of atoms held and Al outermost. Its indices are those of the usual four-atom cell, whose a is √2 times that one. In rev-vdW-DF2 it had the lowest surface energy, by only 1 to 3%, of 8 endings of 5 low-index faces that aren't polar, each in its smallest cell, at chemical potentials midway between those of the film's equilibria with its two neighbouring solids. In rev-vdW-DF2's tests of this slab with Cl, CO and an adatom, a finer k-mesh than the energies' moved an energy of adsorption by up to 0.02 eV (1.3%), a wider cell (where the site was the same) by 0.02 eV (1.4%), and more held layers by 0.09 eV (6.0%), where the percentages are of those energies' mean size. The film is taken to be this form of the crystal, though it may grow in another, or be amorphous. The clean slab has no moment in rev-vdW-DF2, but r²SCAN+rVV10 has a magnetic state that is 5 meV an atom lower, which isn't used.", "method": "Plane-wave PAW DFT in our DFT code. rev-vdW-DF2 made the structures and vibrations, from starts that learned potentials proposed, and r²SCAN+rVV10, optB88-vdW and RPBE are single points on those structures. optB88-vdW is close kin to rev-vdW-DF2, so their agreement shows little, and RPBE has no dispersion, so it binds large fragments too weakly. A star marks what is adsorbed. Each fragment is alone in its cell on a clean face, where a film that grows is crowded and rough. Energies are electronic, with no zero-point energy unless they say so. The slab is Al48Ti36, with its lowest 48 atoms held, in a cell of 1.37 nm² by 22.5 Å, with a dipole correction. Its k-mesh is 2×2 shifted for structures and 3×3 for energies, which are extrapolated from a Gaussian smearing of 0.2 eV. Each energy had a search for lower electronic states. rev-vdW-DF2's also tested for a magnet, and the other methods have spin only where it found one. Wavenumbers are with the slab held still, so by the reduced mass the stretch of a bond to one of its atoms is too low, by up to about half where that atom is much the lighter. Reactants and products are each at their lowest found, and apart, from runs that aren't among those timed here. Free molecules and solids were relaxed in rev-vdW-DF2 too, in cells and meshes of their own, and each method has one cutoff for them and the slab. Atoms count as bonded within 1.22 times the sum of their covalent radii plus 0.1 Å, and hollows of different stacking aren't told apart.", "search": "The learned potential PET-MAD began 18 scans and 40 guesses with the bonds half made, and refined the lowest, which it also tried at 24 other places. Another learned potential climbed from 32 copies of the lowest tops. DFT tried 2 of the lowest paths, and a lower one may exist. Moves between sites and conformers are taken to be faster than the step. One calculator jumped between all these structures, which is the likely cause of any warning on its trajectory's energy.", "known_errors": ["Against 15 barriers of small molecules on Ru, Rh, Ir and NiAl, derived from measurements (three are those of functionals that match molecular beams, one of them RPBE), the mean absolute error was 0.41 eV (46% of the mean size) in rev-vdW-DF2, 0.50 (55%) in r²SCAN+rVV10, 0.35 (39%) in optB88-vdW and 0.16 (18%) in RPBE. On average rev-vdW-DF2 put the 7 from the gas 0.56 eV (77%) too low, the 5 splittings on the surface 0.29 eV (31%) too low and the 3 recombinations 0.28 eV (22%) too high. In rev-vdW-DF2, 29 differences between them of over 0.2 eV (0.87 on average) were 58% off, and 86% had the right sign. So rev-vdW-DF2 missed our pass mark (0.2 eV and 25%, with differences under 50% off and 85% right in sign). RPBE met it. Trends between faces are barely tested. No measured case had a halogen, a precursor or a large ligand, or was on Mo or a silicide.", "A random 162 steps were searched again on PET-MAD alone, about three times as hard and from another seed. In rev-vdW-DF2 its top was over 0.1 eV lower (about 14% of a typical barrier) in 24, and that much higher in 11. Only 10 of the lower ones were converged saddles that lead to the products, and those were at most 0.5 eV lower.", "As a test of the program alone, VASP made r²SCAN+rVV10 single points on the same structures for 1099 steps of smaller fragments without spin. Its barriers differed from our DFT code's by a mean 0.004 eV (0.6% of their mean size), and by at most 0.03."], "outcome": "The top is a saddle that was converged on DFT's forces, with a negative curvature along its mode. DFT relaxations from its two sides gave the structures before and after it. Those could stop at 0.05 eV/Å, so either may be a shelf and no true minimum.", "top_above_the_reactants_eV": {"rev-vdW-DF2": 1.0, "r²SCAN+rVV10": 1.05, "optB88-vdW": 1.01, "RPBE": 1.08, "range": "0.08 eV, 8% of their mean size (0.05 eV without RPBE)"}, "top_above_the_free_molecule_eV": {"rev-vdW-DF2": -1.53, "r²SCAN+rVV10": -1.58, "optB88-vdW": -1.52, "RPBE": -0.57, "range": "1.01 eV, 78% of their mean size (0.06 eV without RPBE)", "signs": "agree"}, "reaction_energy_eV": {"rev-vdW-DF2": 0.1, "r²SCAN+rVV10": 0.1, "optB88-vdW": 0.08, "RPBE": 0.22, "range": "0.14 eV, 112% of their mean size (0.02 eV without RPBE)", "signs": "agree"}, "rates": {"about": "By transition-state theory, at kT/h over the highest in free energy of the top and the two sides, with no tunnelling, diffusion or count of equivalent paths. Where two fragments meet, a constant is per site, and is to be multiplied by both coverages. The adsorbate's atoms vibrate harmonically on a rigid slab, with imaginary modes and those under 50 cm⁻¹ raised to that, which understates the entropy of what is loosely bound.", "°C": [200, 300, 400], "forward": {"rev-vdW-DF2_zero_point_change_to_the_top_eV": -0.14, "rev-vdW-DF2_prefactor_over_the_top_at_300_°C_per_s": "1.1e+13", "log10_rate_constant_per_s": {"rev-vdW-DF2": [3.8, 5.5, 6.7], "r²SCAN+rVV10": [3.3, 5.1, 6.3], "optB88-vdW": [3.7, 5.4, 6.6], "RPBE": [3.0, 4.8, 6.1], "range": [0.8, 0.7, 0.6], "range_without_RPBE": [0.5, 0.4, 0.4]}}, "backward": {"rev-vdW-DF2_zero_point_change_to_the_top_eV": -0.04, "rev-vdW-DF2_prefactor_over_the_top_at_300_°C_per_s": "5.2e+12", "log10_rate_constant_per_s": {"rev-vdW-DF2": [3.5, 5.1, 6.3], "r²SCAN+rVV10": [3.0, 4.7, 5.9], "optB88-vdW": [3.2, 4.9, 6.1], "RPBE": [3.9, 5.5, 6.6], "range": [0.9, 0.8, 0.7], "range_without_RPBE": [0.5, 0.4, 0.4]}}, "from_the_gas": {"about": "Of an ideal gas that is trapped at every collision, and then either leaves or takes this step, on 15 sites a nm².", "collisions_per_site_and_s_at_10_Pa": [16000.0, 14000.0, 13000.0], "log10_chance_per_collision": {"rev-vdW-DF2": [0.0, 0.0, 0.0], "r²SCAN+rVV10": [0.0, 0.0, 0.0], "optB88-vdW": [0.0, 0.0, 0.0], "RPBE": [0.0, 0.0, 0.0], "range": [0.0, 0.0, 0.0], "range_without_RPBE": [0.0, 0.0, 0.0]}}}, "in_rev-vdW-DF2": {"apart": {"HCN*": "C to 2 Al and 1 Ti; N to 1 Al and 2 Ti", "CN*": "C to 1 Al and 2 Ti; N to 1 Al and 2 Ti", "H*": "H to 1 Al and 2 Ti"}, "along_the_path": {"before": {"eV_against_the_top_on_the_structures_mesh": -1.0, "parting_C1–H2_Å": 1.1, "bonded": "C to 2 Al and 1 Ti; N to 1 Al and 2 Ti"}, "top": {"eV_against_the_top_on_the_structures_mesh": 0.0, "parting_C1–H2_Å": 1.52, "bonded": "C to 1 Al and 2 Ti; H to 1 Al and 1 Ti; N to 1 Al and 2 Ti"}, "after": {"eV_against_the_top_on_the_structures_mesh": -0.89, "parting_C1–H2_Å": 2.81, "bonded": "C to 1 Al and 2 Ti; H to 1 Al and 2 Ti; N to 1 Al and 2 Ti"}}, "at_the_top": {"bonds_to_the_slab_Å": {"C1–Al(s)": [1.94], "C1–Ti(s)": [2.2, 2.4], "H2–Ti(s)": [1.86], "H2–Al(s)": [1.94], "N3–Al(s)": [1.85], "N3–Ti(s)": [2.1, 2.38]}, "own_bonds_Å": {"C1–N3": 1.29}, "bader_charge_e": -2.45, "bader_charges_e": {"C1": -0.36, "H2": -0.41, "N3": -1.68}, "work_function_eV": {"clean": 4.29, "with_it": 4.21}, "d_band_centre_of_the_bonded_atoms_when_clean_eV": 1.13, "largest_move_of_a_slab_atom_Å": 0.53, "wavenumbers_cm-1": "874i 238 333 359 413 541 889 1271 1423", "structure_Å": "C1 0.00 0.00 0.53; H2 0.00 -1.52 0.44; N3 1.21 0.44 0.47; Ti(s) 0.67 -1.10 -1.25; Ti(s) 0.58 1.57 -1.18; Al(s) -1.89 0.33 0.26; Al(s) -1.59 -2.53 -0.03; Al(s) 3.03 0.27 0.21"}}, "notes": ["No barrier was sought between the gas and its adsorbed state."], "run_times": ["a search for a fragment's poses with the learned potential PET-MAD (87 atoms): 119 s on 16 vCPUs (AMD EPYC).", "a search for a step's saddles with the learned potential PET-MAD (87 atoms): 985 s on 16 vCPUs (Intel Xeon).", "rev-vdW-DF2 search for a saddle and its ends in our DFT code, with the learned potential PET-MAD choosing the steps (87 atoms): 501 s on 16 vCPUs (AMD EPYC).", "rev-vdW-DF2 relaxation of a slab in our DFT code (84 atoms): 24 s on 16 vCPUs (AMD EPYC).", "rev-vdW-DF2 single point on a slab in our DFT code, with a search for lower electronic states, 3 runs (84 to 87 atoms): 16 to 269 s each on 16 vCPUs (AMD EPYC).", "r²SCAN+rVV10 single point on a slab in our DFT code, with a search for lower electronic states, 2 runs (84 to 87 atoms): 80 to 119 s each on 16 vCPUs (AMD EPYC).", "optB88-vdW single point on a slab in our DFT code, with a search for lower electronic states, 2 runs (84 to 87 atoms): 35 to 45 s each on 16 vCPUs (AMD EPYC).", "RPBE single point on a slab in our DFT code, with a search for lower electronic states, 2 runs (84 to 87 atoms): 23 to 28 s each on 16 vCPUs (AMD EPYC).", "searches for saddles and their ends with a learned potential, and not DFT (87 atoms): 18 s on one shared H100.", "rev-vdW-DF2 force constants of an adsorbate by finite differences in our DFT code (87 atoms): 302 s on 16 vCPUs (Intel Xeon)."]}